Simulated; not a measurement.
{"formula": "La8In2Ga", "space_group": "Immm", "property": "orbital make-up of the electronic states", "method": {"name": "r²SCAN, with Löwdin's projections of the states", "program": "our DFT code", "known_error": "In our tests on 61 crystals, our DFT code and VASP agreed within 0.05 eV on a centre and 1 point on a share nine times in ten, but another choice of orbitals often changes a share by 10 to 60% of itself, and typically moves a centre by 0.1 eV, or by 0.3 for an early metal's d and 0.7 for a metal's p."}, "notes": ["Our DFT code projects the states on free atoms' orbitals, made orthogonal by Löwdin's method, and our own script averages over energy, so counts and shares are approximate.", "A shell's centre is the mean energy of the middle 80% of its filled states, over all its element's atoms, and its marks are the means around their 10% and 90% points. Its count includes its share of the bonds, so a formally empty shell has one too.", "Energies are from the Fermi level, and states are counted down to −12 eV, or −17 for La 5d, In 5s, In 5p, Ga 4s and Ga 4p. A shell may have gaps between its marks, so its centre is a mean and needn't be a level. Weight in a distant band can pull a mark far out, and the centre too.", "Densities of states are of both spins, and are converged to about 5%, except beside narrow peaks and in dips. Those at the Fermi level are averaged over about 0.1 eV, so beside a steep edge they take in its tail.", "The rest of the states lies in shells that aren't named, such as most elements' outer s, or in no orbital, as between the atoms. Most metals' empty p shells aren't projected on, so their neighbours' counts and shares take in part of that weight.", "The d shell of La is wide enough to take in part of the neighbours' states, so its weight in the filled states and at the Fermi level can be too high.", "The f shell of La is empty in the free atom, so its count is mixed in from other states, and its weight in the filled states and at the Fermi level depends much on the projection.", "These states are calculated without spin–orbit coupling, which would split In 5p."], "caution": "The crystal's structure or ground state is in some doubt; see the notes after the results.", "structure": {"cell": {"a": 5.53, "b": 7.444, "c": 17.477}, "sites": [["La", "4g", 0, 0.2519, 0], ["La", "4i", 0, 0, 0.2012], ["La", "8l", 0, 0.2343, 0.3623], ["In", "4j", 0.5, 0, 0.3147], ["Ga", "2b", 0, 0.5, 0.5]], "relaxed_in": "r²SCAN", "starting_structure": "a calculated one from the Alexandria database"}, "values": {"filled_shells": {"La 5d": {"electrons_per_atom": 2.2, "centre_eV": -1.14, "lower_mark_eV": -3.7, "upper_mark_eV": -0.2}, "La 4f": {"electrons_per_atom": 0.1, "centre_eV": -0.81, "lower_mark_eV": -2.4, "upper_mark_eV": -0.1}, "In 5s": {"electrons_per_atom": 1.1, "centre_eV": -5.34, "lower_mark_eV": -5.5, "upper_mark_eV": -4.8}, "In 5p": {"electrons_per_atom": 2.1, "centre_eV": -1.42, "lower_mark_eV": -2.1, "upper_mark_eV": -0.6}, "Ga 4s": {"electrons_per_atom": 1.2, "centre_eV": -5.9, "lower_mark_eV": -6.1, "upper_mark_eV": -5.3}, "Ga 4p": {"electrons_per_atom": 2.1, "centre_eV": -1.43, "lower_mark_eV": -2.2, "upper_mark_eV": -0.5}}, "states_at_the_fermi_level_per_eV_per_atom": 1.09, "mean_states_per_eV_per_atom_in_ranges_from_the_fermi_level": {"−1.5 to 0 eV": 1.09, "−0.3 to 0 eV": 1.06, "0 to 0.3 eV": 1.15, "0 to 1.5 eV": 1.46}, "shares_at_the_fermi_level_percent": {"La 5d": 77, "La 4f": 8, "In 5p": 4, "Ga 4p": 3, "In 5s": 1, "the rest": 7}, "states_at_the_fermi_level_per_eV_per_atom_of_its_element": {"La 5d": 1.16, "La 4f": 0.12, "In 5s": 0.036, "In 5p": 0.25, "Ga 4s": 0.018, "Ga 4p": 0.38}}, "ground_state": {"method": "r²SCAN", "program": "our DFT code", "energy_above_hull_meV_per_atom": 59, "magnetic_order": "antiferromagnetic", "kind_of_order_is_decided_in_this_method": false}, "notes_on_the_results": {"notes": ["Within 1.5 eV of the Fermi level the density of states, per eV and atom and averaged over about 0.1 eV, is highest (2.67) at the upper end of that range. Within 1.5 eV of the Fermi level it is lowest (0.73) at −0.85 eV.", "The remaining notes are on the crystal's structure and ground state.", "The magnetic order is undecided, since the lowest states are too close to rank with confidence. DFT often gives a metal weak moments that the real one lacks, so this one's may not be real."]}, "run_times": {"this_property": ["Our DFT code, r²SCAN single point with density of states, 2 runs (22 atoms, 7×7×7 k-mesh, 13×13×13 k-mesh for the density of states, spin-polarised): 46 min to 2.5 h each on 16 vCPUs."]}}